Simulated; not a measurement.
{"formula": "SrCa2BiP", "space_group": "P4/mmm", "property": "surface energy and band edges", "of": {"face": "(2 1 0)", "termination": "half a plane of CaBi, with SrCaP at 1.21 Å beneath it as cut"}, "method": {"name": "r²SCAN+rVV10 on a slab", "program": "dft"}, "notes": ["The cut leaves half of one plane on each side, and a face that ends in a whole plane can have very different values.", "The cut breaks 8.7 Ca–Bi (3.93 Å), 5.8 Sr–Bi (3.82 Å) and 4.3 Ca–P (2.70 Å) bonds per nm², for the two new faces together.", "The slab is bare and stoichiometric. A learned potential (PET-OMat) chose its cut and starting positions, from which r²SCAN+rVV10 relaxed it, with its middle held.", "The values leave out spin–orbit coupling.", "The remaining notes are on the crystal's structure and ground state.", "Without spin–orbit coupling, the gap in r²SCAN+rVV10 of a compound of Pb, Bi or Po can be far wider than the real one, as it is in PbTe and Bi₂Te₃.", "With spin–orbit coupling a gap in r²SCAN+rVV10 is usually too narrow, so it needn't be nearer the real one than the gap without."], "caution": "Some of these results are doubtful; see the notes after them.", "values": {"surface_energy_J_per_m2": null, "ionisation_energy_eV": null, "electron_affinity_eV": null}, "structure": {"cell": {"a": 5.4, "c": 5.719}, "sites": [["Sr", "1a", 0, 0, 0], ["Ca", "2e", 0, 0.5, 0.5], ["Bi", "1c", 0.5, 0.5, 0], ["P", "1b", 0, 0, 0.5]], "relaxed_in": "r²SCAN+rVV10", "starting_structure": "a calculated one from the Alexandria database", "slab": {"atoms": 60, "thickness_A": 14.5, "surface_cell": {"a": 11.44, "b": 12.08, "gamma": 90.0}}}, "ground_state": {"method": "r²SCAN+rVV10", "program": "dft", "energy_above_hull_meV_per_atom": 103, "magnetic_order": "none"}, "notes_on_the_results": {"notes": ["More than 3.5 Å below the face, neighbouring atoms move 0.9 Å against each other as the slab relaxes, so it may no longer be a piece of this crystal. So its figures are unreliable, and none is given as a value."], "on_the_method": {"known_error": "None applies, since it gives no value."}}, "run_times": {"this_property": ["The learned potential PET-OMat, first guess at the structure, which DFT may not use (5 atoms): 6 s on 4 vCPUs (AMD EPYC).", "The learned potential PET-OMat, screening and relaxations of candidate slabs, 3 runs (at most 128 atoms): from 90 s (1 face) to 6.9 min (12 faces) on 16 vCPUs, summing to 11 min.", "r²SCAN+rVV10 single point, 7 runs: from 11 s (5 atoms, 6×6×6 k-mesh) to 61 s (20 atoms, 36 k-points, cell with vacuum) on 4 vCPUs (Intel Xeon), summing to 3.6 min.", "r²SCAN+rVV10 single point, 11 runs: from 18 s (10 atoms, 126 k-points) to 3.2 min (60 atoms, 9 k-points, cell with vacuum) on 16 vCPUs, summing to 12 min.", "r²SCAN+rVV10 relaxation in a fixed cell, 4 runs (cell with vacuum, 7 steps): from 61 s (40 atoms, 10 k-points) to 2.4 min (60 atoms, 4 k-points) on 16 vCPUs (Intel Xeon), summing to 6.0 min.", "r²SCAN+rVV10 single point with band energies (40 atoms, 18 k-points, bands at 18 k-points, cell with vacuum): 63 s on 16 vCPUs (AMD EPYC).", "r²SCAN+rVV10 single point with band energies, 2 runs (5 atoms, bands at 1 k-point): 8 s (108 k-points) and 8 s (5×5×5 k-mesh) on 4 vCPUs (Intel Xeon).", "HSE06 single point (5 atoms, 5×5×5 k-mesh): 10 s on 16 vCPUs (AMD EPYC).", "Together these used 8.1 vCPU-hours.", "These runs were for 5 cuts of its faces together."]}}